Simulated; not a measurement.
{"molecule": "ZrCpH", "what": "How (cyclopentadienyl)hydridozirconium ionises, takes up an electron and breaks into ions, in the gas", "formula": "C5H6Zr", "ligands": {"Cp": "cyclopentadienyl"}, "about": "Each species is calculated as one molecule in vacuum, in its lowest form found. Molecules are chosen to fill series, and some have never been made.", "series": ["The ions of MCpH, in the gas", "The ions of ZrHX, in the gas", "The ions of ZrCpX, in the gas", "The ions of ZrCp₂₋ₙHₙ, in the gas", "The ions of ZrCpHₙ, in the gas", "Ions by the loss of Cp from MCpH, in the gas", "Ions by the loss of X from ZrHX, in the gas", "Ions by the loss of Cp from ZrCpX, in the gas", "Ions by the loss of Cp from ZrCpHₙ, in the gas", "Ions by the loss of H from MCpH, in the gas", "Ions by the loss of H from ZrHX, in the gas", "Ions by the loss of X from ZrCpX, in the gas", "Ions by the loss of H from ZrCpHₙ, in the gas"], "method": {"program": "PySCF 2.15.1, with density fitting. Our own code converges most of its orbitals, by direct minimisation, moves the atoms, and does some of its sums in a faster order.", "structures": "Relaxed in ωB97X-D3(BJ) and def2-TZVP (def2-SVP on C and H past 12 atoms), with core potentials beyond Kr, and with diffuse s and p functions for an anion. Differences of its forces gave the harmonic vibrations. Hirshfeld's charges and spins rest on spherical, spin-restricted Hartree–Fock atoms in their ground configurations, with fractional fillings.", "search": "A neutral's shapes, conformers and spins were searched with the learned potential OrbMol-v2, and then with DFT. Each ion was relaxed in its likely spins, first in def2-SVP, from the neutral's structure, from forms that the potential proposed and, with up to 8 atoms, from stretched and bent ones. It's the lowest form that any start reached, even if its bonds changed. Other isomers weren't searched for, and may lie lower.", "energies": "Differences of single points on those structures, with all electrons and scalar relativity (X2C), in x2c-TZVPPall with diffuse s, p and d functions (on H, x2c-TZVPall with a diffuse s). Each electronic state is the lowest found in ωB97X-D3(BJ), and the other methods start from it. Open shells are unrestricted, and so is a singlet where that was found to lower it. The main method is ωB97M-V, whose VV10 term is added after convergence, and B2GP-PLYP is a double hybrid. Each species has the spin that is lowest in ωB97M-V, unless all three other functionals put another lower. PBE0, and r²SCAN more so, tend to spread a hole or an extra electron too widely, which makes such ions too stable. An anion counts only if it holds its electron, in ωB97M-V and at its own structure, since the energy of one that doesn't depends on the basis.", "CCSD(T)": "On BHandHLYP's determinant of the same state, in x2c-QZVPPall with diffuse s to f functions (on H, x2c-TZVPPall with diffuse s and p). The empty orbitals are cut to the natural ones with fillings over about 10⁻⁴, and MP2 adds the rest. The valence is correlated, with the outer core of groups 1 to 12 and the filled d shell of groups 13 and 14. It isn't extrapolated to a complete basis.", "shared_terms": "Every method's value includes the same spin–orbit shift, from two-component X2C with Boettger's screening, in a split-valence basis, with 30% exact and 70% non-collinear Slater exchange, whose spin part is scaled where a transition metal's spin would otherwise change. In tests that scaling itself lowered a state by up to 0.14 eV (2% of an ionisation energy), and which states had it isn't recorded. The shift can also miss much of a degenerate level's lowering, which matters most in small radicals of heavy metals. Adiabatic values and thresholds are for 0 K, with the same unscaled zero-point energies. Vertical ones have none. An affinity is positive where the anion lies below the neutral.", "neutrals_whose_search_was_refined_in_PBE0-D3(BJ)_in_dft": ["ZrH", "Cp"]}, "checks_against_measurements": ["On 24 measured vertical ionisation energies of transition metals' compounds (d⁰ and d¹⁰ halides and oxides, metallocenes and two carbonyls), ωB97M-V is off by a mean of 0.22 eV (2.3%), which passes the limit of 5% that was set beforehand, as do its trends. It had no case like this one, so this counts as unchecked.", "On 23 measured adiabatic ionisation energies of transition metals' compounds (small oxides, carbonyls, Cp compounds and three monofluorides), ωB97M-V is off by a mean of 0.22 eV (2.9%), which passes the limit of 5% that was set beforehand, as do its trends. It had no case like this one, so this counts as unchecked.", "On 36 measured adiabatic electron affinities of transition metals' compounds (mostly oxides and carbonyls, with only two halides), ωB97M-V is off by a mean of 0.20 eV (9.8%), which passes the limit of 12% that was set beforehand, as do its trends. It had no case like this one, so this counts as unchecked.", "On 14 measured vertical detachment energies (two thirds of them of metal halides' closed-shell anions), ωB97M-V is off by a mean of 0.13 eV (2.7%), but that is too few to judge. It gave no value for 1 more. Its mean signed error is -2.0%, and its largest is 0.22 eV. Its differences between related molecules are 17% off, and 5 of the 5 that are clearly not zero have the right sign. The other methods' mean errors are PBE0-D3(BJ) 11.1% on 14, r²SCAN-D4 15.0% on 14, B2GP-PLYP-D3(BJ) 5.4% on 14, CCSD(T) 1.2% on 14.", "On 16 measured thresholds of dissociative ionisation (of halomethanes, three hydrides and three carbonyls), ωB97M-V is off by a mean of 0.25 eV (2.1%), which passes the limit of 3% that was set beforehand, as do its trends. It had no case like this one, so this counts as unchecked.", "Vertical affinities and the other thresholds have no check of their own."], "check_of_the_search": "120 of these molecules, of up to 25 atoms, were drawn at random and calculated again from other starts, with twice the search. Of 63 main-group ones, 59 kept their ionisation energies and adiabatic affinity within 0.05 eV (about 0.5% of an ionisation energy), and in 1 a value changed by over 0.2 eV or only one search found the ion. Of 57 with a transition metal, 54 kept their ionisation energies and adiabatic affinity within 0.05 eV (about 0.5% of an ionisation energy), and in none a value changed by over 0.2 eV or only one search found the ion.", "check_in_a_second_code": "Psi4 1.11 repeated ωB97M-V's single points for 56 small molecules drawn at random, from its own first guess and with no search for the electronic state. Of 99 adiabatic ionisation energies and affinities, 88 agree within 0.02 eV (about 0.2% of an ionisation energy, or 1% of an affinity), and 9 differ by over 0.1 eV. In 8 of those Psi4's total energies are the higher, as they would be if it stopped in a higher state. The median difference is 0.3 meV. ", "doubts": ["Some of these results are doubtful; see the notes after them."], "ionisation": {"vertical_ionisation_energy": {"eV": {"ωB97M-V": 6.05, "PBE0-D3(BJ)": 6.18, "r²SCAN-D4": 6.28, "B2GP-PLYP-D3(BJ)": 6.16, "CCSD(T)": 6.24}, "agreement": "They agree on its sign, and span 0.23 eV (4% of ωB97M-V's).", "of_which_eV": {"spin–orbit": 0.0}}, "adiabatic_ionisation_energy": {"eV": {"ωB97M-V": 5.94, "PBE0-D3(BJ)": 5.96, "r²SCAN-D4": 6.02, "B2GP-PLYP-D3(BJ)": 5.99, "CCSD(T)": 6.04}, "agreement": "They agree on its sign, and span 0.10 eV (2% of ωB97M-V's).", "of_which_eV": {"zero-point": 0.07, "spin–orbit": 0.0}}, "the_ion's_relaxation_from_the_neutral's_structure_in_ωB97M-V_eV": -0.18, "the_orbital_that_is_emptied_in_ωB97M-V": {"percent_on": {"Zr 4d": 51, "Zr 5s": 43}, "rms_radius_Å": 1.8, "without_that_electron_it_is_a": "doublet"}}, "attachment": {"vertical_electron_affinity": {"eV": {"ωB97M-V": 0.35, "PBE0-D3(BJ)": 0.54, "r²SCAN-D4": 0.6, "B2GP-PLYP-D3(BJ)": 0.37, "CCSD(T)": 0.45}, "agreement": "They agree on its sign, and span 0.25 eV (71% of ωB97M-V's).", "of_which_eV": {"spin–orbit": -0.01}}, "adiabatic_electron_affinity": {"eV": {"ωB97M-V": 0.45, "PBE0-D3(BJ)": 0.63, "r²SCAN-D4": 0.7, "B2GP-PLYP-D3(BJ)": 0.47, "CCSD(T)": 0.55}, "agreement": "They agree on its sign, and span 0.25 eV (56% of ωB97M-V's).", "of_which_eV": {"zero-point": 0.07, "spin–orbit": -0.01}}, "anion's_vertical_detachment_energy": {"eV": {"ωB97M-V": 0.44, "PBE0-D3(BJ)": 0.63, "r²SCAN-D4": 0.7, "B2GP-PLYP-D3(BJ)": 0.47, "CCSD(T)": 0.54}, "agreement": "They agree on its sign, and span 0.26 eV (59% of ωB97M-V's).", "of_which_eV": {"spin–orbit": -0.01}}, "the_ion's_relaxation_from_the_neutral's_structure_in_ωB97M-V_eV": -0.03, "the_extra_electron's_orbital_in_the_relaxed_anion_in_ωB97M-V": {"percent_on": {"Zr 4d": 85, "C 2p": 13}, "rms_radius_Å": 1.8, "without_that_electron_it_is_a": "triplet"}}, "breaking": {"a_threshold_is": "The least energy that an electron has to bring, for two parts at rest in their lowest forms. An ion can appear later than that, since no barrier or rate of breaking is calculated, and attachment happens only at the molecule's resonances, which aren't calculated either. A negative threshold means that the step gives out energy. To break a bond into neutrals or an ion pair, an electron usually has to excite the molecule first, which can take several eV more than the energy given. Only the breaks that are listed were calculated, and another, such as one within a ligand or the loss of H2 or HX, may need less.", "breaks": [{"parts": [{"species": "ZrH", "name": "zirconium monohydride", "spins": {"ZrH": "quartet", "ZrH⁺": "triplet", "ZrH⁻": "triplet"}, "in_ωB97M-V_eV": {"adiabatic ionisation energy": 6.42, "adiabatic electron affinity": 0.76}}, {"species": "Cp", "name": "cyclopentadienyl radical", "spins": {"Cp": "doublet", "Cp⁺": "triplet", "Cp⁻": "singlet"}, "in_ωB97M-V_eV": {"adiabatic ionisation energy": 8.32, "adiabatic electron affinity": 1.78}}], "thresholds": [{"bond dissociation energy at 0 K": "ZrCpH → ZrH + Cp", "eV": {"ωB97M-V": 4.73, "PBE0-D3(BJ)": 4.63, "r²SCAN-D4": 4.46, "B2GP-PLYP-D3(BJ)": 4.95, "CCSD(T)": 4.95}, "agreement": "They agree on its sign, and span 0.49 eV (10% of ωB97M-V's).", "of_which_eV": {"zero-point": -0.16, "spin–orbit": 0.0}}, {"dissociative ionisation": "e⁻ + ZrCpH → ZrH⁺ + Cp + 2 e⁻", "eV": {"ωB97M-V": 11.15, "PBE0-D3(BJ)": 11.28, "r²SCAN-D4": 11.26, "B2GP-PLYP-D3(BJ)": 11.46, "CCSD(T)": 11.51}, "agreement": "They agree on its sign, and span 0.36 eV (3% of ωB97M-V's).", "of_which_eV": {"zero-point": -0.15, "spin–orbit": -0.01}, "dissociation_energy_of_ZrCpH⁺_into_these_in_ωB97M-V_eV": 5.21}, {"dissociative ionisation": "e⁻ + ZrCpH → ZrH + Cp⁺ + 2 e⁻", "eV": {"ωB97M-V": 13.05, "PBE0-D3(BJ)": 12.87, "r²SCAN-D4": 12.66, "B2GP-PLYP-D3(BJ)": 13.14, "CCSD(T)": 13.34}, "agreement": "They agree on its sign, and span 0.68 eV (5% of ωB97M-V's).", "of_which_eV": {"zero-point": -0.08, "spin–orbit": 0.0}, "dissociation_energy_of_ZrCpH⁺_into_these_in_ωB97M-V_eV": 7.11}, {"dissociative attachment": "e⁻ + ZrCpH → ZrH⁻ + Cp", "eV": {"ωB97M-V": 3.98, "PBE0-D3(BJ)": 4.01, "r²SCAN-D4": 3.85, "B2GP-PLYP-D3(BJ)": 4.26, "CCSD(T)": 4.01}, "agreement": "They agree on its sign, and span 0.41 eV (10% of ωB97M-V's).", "of_which_eV": {"zero-point": -0.18, "spin–orbit": -0.01}, "dissociation_energy_of_ZrCpH⁻_into_these_in_ωB97M-V_eV": 4.42}, {"dissociative attachment": "e⁻ + ZrCpH → ZrH + Cp⁻", "eV": {"ωB97M-V": 2.95, "PBE0-D3(BJ)": 2.89, "r²SCAN-D4": 2.77, "B2GP-PLYP-D3(BJ)": 3.12, "CCSD(T)": 3.14}, "agreement": "They agree on its sign, and span 0.37 eV (13% of ωB97M-V's).", "of_which_eV": {"zero-point": -0.16, "spin–orbit": 0.0}, "dissociation_energy_of_ZrCpH⁻_into_these_in_ωB97M-V_eV": 3.4}, {"ion pair": "e⁻ + ZrCpH → ZrH⁺ + Cp⁻ + e⁻", "eV": {"ωB97M-V": 9.37, "PBE0-D3(BJ)": 9.55, "r²SCAN-D4": 9.57, "B2GP-PLYP-D3(BJ)": 9.63, "CCSD(T)": 9.7}, "agreement": "They agree on its sign, and span 0.33 eV (4% of ωB97M-V's).", "of_which_eV": {"zero-point": -0.15, "spin–orbit": -0.01}}]}, {"parts": [{"species": "ZrCp", "name": "(cyclopentadienyl)zirconium", "spins": {"ZrCp": "quartet", "ZrCp⁺": "triplet", "ZrCp⁻": "triplet"}, "in_ωB97M-V_eV": {"adiabatic ionisation energy": 5.34, "adiabatic electron affinity": 0.64}}, {"species": "H", "name": "hydrogen atom", "spins": {"H": "doublet", "H⁺": "singlet", "H⁻": "singlet"}, "in_ωB97M-V_eV": {"adiabatic ionisation energy": 13.45, "adiabatic electron affinity": 0.76}}], "thresholds": [{"bond dissociation energy at 0 K": "ZrCpH → ZrCp + H", "eV": {"ωB97M-V": 3.25, "PBE0-D3(BJ)": 3.0, "r²SCAN-D4": 3.06, "B2GP-PLYP-D3(BJ)": 3.24, "CCSD(T)": 3.27}, "agreement": "They agree on its sign, and span 0.27 eV (8% of ωB97M-V's).", "of_which_eV": {"zero-point": -0.13, "spin–orbit": 0.01}}, {"dissociative ionisation": "e⁻ + ZrCpH → ZrCp⁺ + H + 2 e⁻", "eV": {"ωB97M-V": 8.6, "PBE0-D3(BJ)": 8.47, "r²SCAN-D4": 8.55, "B2GP-PLYP-D3(BJ)": 8.57, "CCSD(T)": 8.71}, "agreement": "They agree on its sign, and span 0.24 eV (3% of ωB97M-V's).", "of_which_eV": {"zero-point": -0.11, "spin–orbit": 0.0}, "dissociation_energy_of_ZrCpH⁺_into_these_in_ωB97M-V_eV": 2.65}, {"dissociative ionisation": "e⁻ + ZrCpH → ZrCp + H⁺ + 2 e⁻", "eV": {"ωB97M-V": 16.7, "PBE0-D3(BJ)": 16.63, "r²SCAN-D4": 16.66, "B2GP-PLYP-D3(BJ)": 16.82, "CCSD(T)": 16.87}, "agreement": "They agree on its sign, and span 0.24 eV (1% of ωB97M-V's).", "of_which_eV": {"zero-point": -0.13, "spin–orbit": 0.01}, "dissociation_energy_of_ZrCpH⁺_into_these_in_ωB97M-V_eV": 10.76}, {"dissociative attachment": "e⁻ + ZrCpH → ZrCp⁻ + H", "eV": {"ωB97M-V": 2.61, "PBE0-D3(BJ)": 2.38, "r²SCAN-D4": 2.41, "B2GP-PLYP-D3(BJ)": 2.57, "CCSD(T)": 2.39}, "agreement": "They agree on its sign, and span 0.23 eV (9% of ωB97M-V's).", "of_which_eV": {"zero-point": -0.14, "spin–orbit": 0.0}, "dissociation_energy_of_ZrCpH⁻_into_these_in_ωB97M-V_eV": 3.06}, {"dissociative attachment": "e⁻ + ZrCpH → ZrCp + H⁻", "eV": {"ωB97M-V": 2.49, "PBE0-D3(BJ)": 2.41, "r²SCAN-D4": 2.38, "B2GP-PLYP-D3(BJ)": 2.74, "CCSD(T)": 2.55}, "agreement": "They agree on its sign, and span 0.36 eV (14% of ωB97M-V's).", "of_which_eV": {"zero-point": -0.13, "spin–orbit": 0.01}, "dissociation_energy_of_ZrCpH⁻_into_these_in_ωB97M-V_eV": 2.94}, {"ion pair": "e⁻ + ZrCpH → ZrCp⁺ + H⁻ + e⁻", "eV": {"ωB97M-V": 7.83, "PBE0-D3(BJ)": 7.89, "r²SCAN-D4": 7.87, "B2GP-PLYP-D3(BJ)": 8.06, "CCSD(T)": 7.99}, "agreement": "They agree on its sign, and span 0.23 eV (3% of ωB97M-V's).", "of_which_eV": {"zero-point": -0.11, "spin–orbit": 0.0}}]}], "notes": ["In ωB97M-V the lowest dissociative ionisation here is e⁻ + ZrCpH → ZrCp⁺ + H + 2 e⁻, at 8.60 eV. It's the lowest in the other methods too.", "In ωB97M-V the lowest dissociative attachment here is e⁻ + ZrCpH → ZrCp + H⁻, at 2.49 eV. Another is lower in PBE0-D3(BJ), B2GP-PLYP-D3(BJ) and CCSD(T)."]}, "structures": [{"species": "ZrCpH", "spin": "triplet", "⟨S²⟩_in_ωB97M-V": 2.0, "spins_relaxed": ["singlet", "triplet"], "electronic_energies_of_other_low_spins_over_this_one_eV": {"singlet": {"ωB97M-V": 0.1, "PBE0-D3(BJ)": 0.15, "r²SCAN-D4": 0.15, "B2GP-PLYP-D3(BJ)": 0.13, "note": "This is a mixture of spins (⟨S²⟩ is 1.00 in ωB97M-V), so the pure singlet's gap may differ much. It's probably about twice as large."}}, "starts_relaxed": {"by the learned potential": 50, "by DFT": 4}, "in_ωB97X-D3(BJ)": {"parts": [{"part": "Zr", "count": 1, "Hirshfeld_charge_e": 0.39, "Hirshfeld_spin": 1.73}, {"part": "Cp", "count": 1, "distances_Å": {"Zr–C": [2.421, 2.457, 2.461, 2.522, 2.525]}, "Hirshfeld_charge_e": -0.15, "Hirshfeld_spin": 0.27}, {"part": "H", "count": 1, "distances_Å": {"Zr–H": 1.938}, "Hirshfeld_charge_e": -0.25, "Hirshfeld_spin": 0.01}], "angles_degrees": {"Cp–Zr–H": [174]}, "zero_point_energy_eV": 2.397, "atoms_Å": "Zr 0.000 0.000 0.000; C 1.294 1.993 0.627; C 1.271 1.215 1.809; C 1.980 0.022 1.567; C 2.449 0.048 0.233; C 2.029 1.272 -0.354; H 0.862 2.975 0.506; H 0.781 1.482 2.734; H 2.126 -0.781 2.275; H 3.049 -0.715 -0.242; H 2.276 1.620 -1.347; H -1.560 -0.732 -0.887"}}, {"species": "ZrCpH⁺", "spin": "doublet", "⟨S²⟩_in_ωB97M-V": 0.75, "spins_relaxed": ["doublet", "quartet"], "starts_relaxed": {"by the learned potential": 36, "by DFT": 6}, "in_ωB97X-D3(BJ)": {"parts": [{"part": "Zr", "count": 1, "Hirshfeld_charge_e": 0.92, "Hirshfeld_spin": 0.88}, {"part": "Cp", "count": 1, "distances_Å": {"Zr–C": [2.376, 2.383, 2.41, 2.433, 2.438]}, "Hirshfeld_charge_e": 0.21, "Hirshfeld_spin": 0.11}, {"part": "H", "count": 1, "distances_Å": {"Zr–H": 1.817}, "Hirshfeld_charge_e": -0.13, "Hirshfeld_spin": 0.0}], "angles_degrees": {"Cp–Zr–H": [101]}, "zero_point_energy_eV": 2.469, "atoms_Å": "Zr 0.000 0.000 0.000; C 0.302 2.168 0.942; C 1.042 2.182 -0.268; C 2.090 1.248 -0.142; C 2.014 0.659 1.147; C 0.904 1.227 1.823; H -0.559 2.785 1.165; H 0.840 2.797 -1.134; H 2.816 1.002 -0.905; H 2.687 -0.086 1.541; H 0.602 1.016 2.839; H 1.073 -1.459 0.155"}}, {"species": "ZrCpH⁻", "spin": "quartet", "⟨S²⟩_in_ωB97M-V": 3.75, "spins_relaxed": ["doublet", "quartet"], "electronic_energies_of_other_low_spins_over_this_one_eV": {"doublet": {"ωB97M-V": -0.03, "PBE0-D3(BJ)": 0.21, "r²SCAN-D4": 0.17, "B2GP-PLYP-D3(BJ)": 0.15, "note": "This is a mixture of spins (⟨S²⟩ is 0.94 in ωB97M-V), so the pure doublet's gap may differ much."}}, "starts_relaxed": {"by the learned potential": 36, "by DFT": 6}, "in_ωB97X-D3(BJ)": {"parts": [{"part": "Zr", "count": 1, "Hirshfeld_charge_e": -0.1, "Hirshfeld_spin": 2.35}, {"part": "Cp", "count": 1, "distances_Å": {"Zr–C": [2.442, 2.454, 2.455, 2.475, 2.476]}, "Hirshfeld_charge_e": -0.6, "Hirshfeld_spin": 0.63}, {"part": "H", "count": 1, "distances_Å": {"Zr–H": 2.024}, "Hirshfeld_charge_e": -0.3, "Hirshfeld_spin": 0.02}], "angles_degrees": {"Cp–Zr–H": [171]}, "zero_point_energy_eV": 2.328, "atoms_Å": "Zr 0.000 0.000 0.000; C 1.288 2.009 0.572; C 1.249 1.220 1.755; C 1.965 0.017 1.507; C 2.448 0.060 0.169; C 2.031 1.293 -0.409; H 0.856 2.991 0.449; H 0.773 1.494 2.685; H 2.128 -0.782 2.215; H 3.051 -0.696 -0.313; H 2.263 1.637 -1.407; H -1.616 -0.755 -0.957"}}], "notes_on_the_results": {"doubts": ["ωB97M-V is 0.36 eV from CCSD(T) for e⁻ + ZrCpH → ZrH⁺ + Cp + 2 e⁻, so the main value is unsure.", "The methods disagree on the spin of ZrCpH⁻: the doublet is lower in ωB97M-V, by up to 0.03 eV. The relaxed ZrCpH⁻ is taken as the quartet in every method.", "The doublet of ZrH lies too close to its quartet to be sure of its spin.", "In the reference determinant of B2GP-PLYP-D3(BJ), ZrH⁻ is a mixture of spins (⟨S²⟩ is 2.27, against 2.00 for a pure triplet), which makes B2GP-PLYP-D3(BJ) less sure.", "The doublet of ZrCp lies too close to its quartet to be sure of its spin.", "In ωB97M-V, ZrCp⁻ is a mixture of spins (⟨S²⟩ is 2.20, against 2.00 for a pure triplet), and no energy is corrected for that."]}, "run_times": ["search over shapes, conformers and spins, with the learned potential OrbMol-v2, 2 runs (11 to 12 atoms): 45 to 52 s each on 4 vCPUs (AMD EPYC).", "ωB97X-D3(BJ) relaxations of a neutral species, with its vibrations, and its single points in four functionals and with spin–orbit coupling, and its ions at that structure, its Hartree–Fock orbitals and its dipole in small fields, in PySCF, 2 runs (11 to 12 atoms): 787 to 1,591 s each on 8 vCPUs (AMD EPYC).", "CCSD(T) in a quadruple-zeta basis, in PySCF, 12 runs (11 to 12 atoms): 1,176 to 3,930 s each on 16 vCPUs (AMD EPYC, Intel Xeon).", "search over the ions' shapes, conformers and spins, with the learned potential OrbMol-v2, 3 runs (10 to 12 atoms): 28 to 65 s each on 4 vCPUs (AMD EPYC).", "ωB97X-D3(BJ) relaxations of a cation, with its vibrations, and its single points in four functionals and with spin–orbit coupling, in PySCF, 2 runs (11 to 12 atoms): 1,090 to 1,717 s each on 8 vCPUs (AMD EPYC, Intel Xeon).", "ωB97X-D3(BJ) relaxations of an anion, with its vibrations, and its single points in four functionals and with spin–orbit coupling, in PySCF, 2 runs (11 to 12 atoms): 1,990 to 2,088 s each on 8 vCPUs (AMD EPYC).", "ωB97X-D3(BJ) relaxations of a neutral species, with its vibrations, and its single points in four functionals and with spin–orbit coupling, and its ions at that structure, its Hartree–Fock orbitals and its dipole in small fields, in PySCF, 3 runs (1 to 10 atoms): 6 to 519 s each on 4 vCPUs (AMD EPYC).", "CCSD(T) in a quadruple-zeta basis, in PySCF, 6 runs (1 to 2 atoms): 4 to 41 s each on 4 vCPUs (AMD EPYC, Intel Xeon).", "ωB97X-D3(BJ) relaxations of a cation, with its vibrations, and its single points in four functionals and with spin–orbit coupling, in PySCF, 3 runs (1 to 10 atoms): 4 to 537 s each on 4 vCPUs (AMD EPYC, Intel Xeon).", "ωB97X-D3(BJ) relaxations of an anion, with its vibrations, and its single points in four functionals and with spin–orbit coupling, in PySCF, 3 runs (1 to 10 atoms): 4 to 441 s each on 4 vCPUs (AMD EPYC).", "CCSD(T) in a quadruple-zeta basis, in PySCF, 3 runs (10 atoms): 145 to 487 s each on 8 vCPUs (AMD EPYC, Intel Xeon)."]}